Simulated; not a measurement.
{"formula": "Cs2Mn3InF12", "space_group": "R-3m", "property": "electric field gradients and quadrupole couplings", "method": {"name": "r²SCAN+U (U = 1.7 eV on Mn)", "program": "dft", "known_error": "These runs use the DFT code's usual PAW data, as the ground state did."}, "notes": ["The gradients are for atoms at rest. Vzz is the tensor's principal value of largest size. A coupling is the size of eQVzz/h, for the isotope's tabulated quadrupole moment Q (Stone, IAEA, INDC(NDS)-0833, 2021). A site's number counts its element's sites in the structure's order.", "Spin–orbit coupling is left out, which can move the gradients at and beside In. In our tests it moved some heavy elements' by next to nothing, and Bi's in Bi₂Se₃ by over half.", "The gradients are those of the magnetic state, whose order, uneven filling of the orbitals or slight distortion can give a site a gradient or an asymmetry that the structure's symmetry forbids. Where it makes a site's atoms differ, the largest is given. An NQR line leaves out the hyperfine field of that order, which would split it.", "The remaining notes are on the crystal's structure and ground state.", "r²SCAN+U can choose the wrong magnetic order, or give one to a crystal that really has none."], "caution": "Some of these results are doubtful; see the notes after them.", "values": {"sites": {"Cs": {"Vzz_1e21_V_per_m2": 0.0}, "Mn": {"Vzz_1e21_V_per_m2": -0.84, "asymmetry": 0.69, "isotope": "55Mn", "quadrupole_coupling_size_MHz": 6.68, "highest_NQR_line_MHz": 1.86}, "In": {"Vzz_1e21_V_per_m2": 4.06, "asymmetry": 0.0, "Vzz_axis": "along c", "isotope": "115In", "quadrupole_coupling_size_MHz": 75.8, "highest_NQR_line_MHz": 12.6}, "F1": {"Vzz_1e21_V_per_m2": 9.17, "asymmetry": 0.24}, "F2": {"Vzz_1e21_V_per_m2": 7.61, "asymmetry": 0.38}}}, "structure": {"cell": {"a": 7.505, "c": 19.185}, "sites": [["Cs", "6c", 0, 0, 0.3819], ["Mn", "9d", 0.5, 0, 0.5], ["In", "3a", 0, 0, 0], ["F", "18h", 0.1278, 0.8722, 0.1842], ["F", "18h", 0.135, 0.865, 0.9419]], "relaxed_in": "r²SCAN+U (U = 1.7 eV on Mn)", "starting_structure": "a guess, made by putting other elements into another crystal's structure, and relaxing or resizing it with learned potentials"}, "ground_state": {"method": "r²SCAN+U", "program": "dft", "energy_above_hull_meV_per_atom": 0, "magnetic_order": "antiferromagnetic", "kind_of_order_is_decided_in_this_method": false}, "notes_on_the_results": {"notes": ["By Löwdin's projections in the DFT code, In's p orbital along the axis of Vzz holds 0.33 electrons, and the two across it 0.34 each on average. These counts move charge from anions to cations, so they compare only between sites with like neighbours, and to about 0.03 electron. In our tests an imbalance of under 0.2 electron followed the gradient poorly.", "At Cs, Vzz is under 0.005 in size, and is counted as zero.", "At Mn, F1 and F2, a coarser mesh of k-points may change the gradient by up to a quarter, or by 0.04 × 10²¹ V/m² where it is small.", "The remaining notes are on the crystal's structure and ground state.", "The magnetic order is undecided, since the lowest states are too close to rank with confidence.", "The electrons with a U may settle in several states, and this is the lowest that a search found in this cell.", "The crystal comes out as a metal with its U, which suits insulators: a U favours moments, and an order of charges or orbitals that would open a gap can be missed."]}, "run_times": {"this_property": ["r²SCAN+U single point with electric field gradients (36 atoms, 196 k-points, spin-polarised): 70 s on 16 vCPUs (Intel Xeon).", "r²SCAN+U single point with electric field gradients on a coarser k-mesh as a check (36 atoms, 108 k-points, spin-polarised): 60 s on 16 vCPUs (Intel Xeon).", "r²SCAN+U single point (36 atoms, 64 k-points, spin-polarised): 49 s on 16 vCPUs (Intel Xeon).", "Together these used 48 vCPU-minutes."]}}